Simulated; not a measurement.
{"formula": "Ba3Mg2Al7", "space_group": "R-3m", "property": "Bader charges", "method": {"name": "r²SCAN, with Bader's analysis of the density", "program": "our DFT code", "known_error": "In our tests on over 100 crystals, our DFT code's and VASP's mean charges of an element differed by 0.01 e in the median, and by about 0.3 e at most, in perchlorates, where our DFT code's match a calculation with all the electrons."}, "notes": ["Sites are numbered by element in the order of the structure's list, and are given only where an element's atoms differ by 0.05 e or more.", "A Bader charge is not an oxidation state: in a salt it's usually smaller, and in an alloy it also counts how the atoms share the space.", "Our own script averages the atoms' charges, and gives any maximum of the density on a bond between two like atoms of a non-metal or metalloid to those atoms.", "Electrons between the atoms, as in an electride, count as an atom's unless the density has a maximum there."], "values": {"mean_charges_e": {"Ba": 1.02, "Mg": 1.36, "Al": -0.83}, "charges_of_unlike_sites_e": {"Ba1": 1.05, "Ba2": 1.0, "Al1": -0.35, "Al2": -0.9}, "mean_basin_volumes_Å3": {"Ba": 27.3, "Mg": 8.4, "Al": 28.5}}, "structure": {"cell": {"a": 6.024, "c": 28.465}, "sites": [["Ba", "3a", 0, 0, 0], ["Ba", "6c", 0, 0, 0.1427], ["Mg", "6c", 0, 0, 0.3342], ["Al", "3b", 0, 0, 0.5], ["Al", "18h", 0.1656, 0.8344, 0.2507]], "relaxed_in": "r²SCAN", "starting_structure": "a calculated one from the Alexandria database"}, "ground_state": {"method": "r²SCAN", "program": "our DFT code", "energy_above_hull_meV_per_atom": 40, "magnetic_order": "none"}, "run_times": {"this_property": ["Our DFT code, r²SCAN single point with Bader charges (12 atoms, 320 k-points): 20 s on 4 vCPUs (AMD EPYC)."]}}